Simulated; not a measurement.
{"formula": "GdHBr2", "space_group": "P6_3/mmc", "property": "band gap", "method": {"name": "HSE06, without phonons or spin–orbit coupling", "program": "dft", "known_error": "In our tests on ten ionic halides to which it gave 4 to 6 eV, HSE06 was 1.1 to 2.6 eV narrower than the measured band gap."}, "notes": ["Whether the gap is direct is judged in the zone of the magnetic cell, which is 4 times as large as the crystal's primitive cell and folds its bands.", "HSE06 with spin–orbit coupling isn't set up here for magnets.", "The remaining notes are on the crystal's structure and ground state.", "r²SCAN+rVV10 can choose the wrong magnetic order, or give one to a crystal that really has none."], "structure": {"cell": {"a": 3.863, "c": 13.978}, "sites": [["Gd", "2b", 0, 0, 0.25], ["H", "2c", "1/3", "2/3", 0.25], ["Br", "4f", "1/3", "2/3", 0.6127]], "relaxed_in": "r²SCAN+rVV10", "starting_structure": "a calculated one from the Open Quantum Materials Database"}, "values": {"band_gap_eV": 4.6, "gap_type": "direct", "least_direct_gap_eV": 4.6, "band_gap_with_spin_orbit_eV": null}, "ground_state": {"method": "r²SCAN+rVV10", "program": "dft", "energy_above_hull_meV_per_atom": 0, "band_gap_eV": 3.3, "magnetic_order": "antiferromagnetic"}, "run_times": {"this_property": ["HSE06 single point with band energies (32 atoms, 8 k-points, bands at 4 k-points, spin-polarised): 77 s on 32 vCPUs (Intel Xeon)."]}}